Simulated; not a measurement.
{"formula": "BPBr6", "space_group": "Pnma", "property": "refractive index and optical absorption", "method": {"name": "r²SCAN+rVV10 by independent particles, moved to HSE06's gap, without excitons, local fields, phonons or spin–orbit coupling", "program": "dft", "known_error": "In our tests on three crystals of molecules or rare-gas atoms the refractive index was 6 to 9% too high, partly because their relaxed cells are denser than the measured ones."}, "notes": ["Local fields, which are strong in a molecule or a molecular ion, would lower the index most along its bonds, and can halve the birefringence.", "The onsets rest on HSE06's gap, which is too narrow in such crystals, and leave out excitons, which lower a real edge and so take back much of that error, or reverse it. In our two tests, that gap lay 0.3 and 0.4 eV above the measured edge of absorption.", "The remaining notes are on the crystal's structure and ground state.", "In a crystal of molecules, the gap in r²SCAN+rVV10 was typically 35 to 45% narrower than by G₀W₀ in our tests."], "structure": {"cell": {"a": 12.113, "b": 11.001, "c": 6.985}, "sites": [["B", "4c", 0.1472, 0.25, 0.0715], ["P", "4c", 0.1025, 0.25, 0.7966], ["Br", "4c", 0.0035, 0.25, 0.2123], ["Br", "4c", 0.2417, 0.25, 0.6017], ["Br", "8d", 0.0045, 0.0906, 0.729], ["Br", "8d", 0.2343, 0.0983, 0.1048]], "relaxed_in": "r²SCAN+rVV10", "starting_structure": "a calculated one from the Materials Project"}, "values": {"refractive_index_at_long_wavelengths": 1.95, "electronic_permittivity": 3.8, "refractive_index_at_589_nm": 2.01, "refractive_index_at_589_nm_by_polarisation": {"along a": 2.04, "along b": 2.06, "along c": 1.93}, "birefringence_at_long_wavelengths": 0.122, "birefringence_at_589_nm": 0.13, "abbe_number": 22, "onset_of_direct_absorption_at_1_per_μm_eV": 4.12, "onset_above_band_gap_eV": 0.2, "onset_of_direct_absorption_at_10_per_μm_eV": 4.33, "direct_absorption_at_589_nm_per_μm": 0, "efficiency_of_an_ideal_solar_cell_0.5_μm_thick_by_direct_absorption_percent": 0.0}, "ground_state": {"method": "r²SCAN+rVV10", "program": "dft", "energy_above_hull_meV_per_atom": 0, "magnetic_order": "none"}, "notes_on_the_results": {"notes": ["Every transition is moved up by 0.83 eV, which makes the least direct gap 3.96 eV, as in HSE06. The band gap in HSE06 is 3.92 eV, and without phonons nothing is absorbed between the two.", "The transition across r²SCAN+rVV10's least direct gap, at Γ, is forbidden or nearly so: its Kane energy 2|p|²/m is under 0.01 eV. The first transition at that point whose mean Kane energy is 1 eV or more lies 0.47 eV higher.", "Some polarisation reaches 1 per μm at 4.06 eV, and at 4.18 eV all of them do, a spread of 0.12 eV. By axis, it is first reached at 4.10 eV along a, 4.06 eV along b and 4.18 eV along c.", "Up to 11 eV, the mean ε₂, smoothed by 0.1 eV, has 6 peaks, of which the lowest in energy and the most prominent are 2.0 at 4.5 eV, 4.0 at 5.5 eV, 6.7 at 9.4 eV and 7.1 at 10.4 eV."]}, "run_times": {"this_property": ["HSE06 single point with band energies (32 atoms, 8 k-points, bands at 4 k-points): 32 s on 32 vCPUs (AMD EPYC).", "r²SCAN+rVV10 single point with independent-particle optics (32 atoms, 24 k-points, 263 bands, k·p interpolation between the k-points): 50 s on 16 vCPUs (AMD EPYC).", "r²SCAN+rVV10 single point with independent-particle optics (32 atoms, 24 k-points, 1 k-point for the optics, 69 empty bands): 25 s on 16 vCPUs (AMD EPYC).", "Together these used 37 vCPU-minutes."]}}